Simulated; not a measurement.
{"formula": "RbV3Cl12", "space_group": "P-3", "property": "relaxed structure and formation energy", "method": {"name": "r²SCAN+U+rVV10 (U = 1 eV on V)", "program": "dft", "known_error": "On oxides and halides with a U in our tests, it missed measured formation enthalpies by 0.03 eV per atom and volumes by 2% on average. Its competing phases and elements may have used any of our builds. Put on one zero, their energies agreed within 0.13 meV per atom in nine of ten, but about one magnetic run in fifty ended in another state."}, "notes": ["A learned potential took the relaxation's first steps, and DFT finished it. No distortion of lower symmetry was looked for, except any that an order of spins or orbitals brings, so the crystal may be unstable against one.", "The hull is built from a list of measured and predicted phases of these elements, in the same method. Most of those were relaxed by a learned potential and then loosely by DFT, which in a few left the potential's cell as it was.", "The energies of the metals with a U, and of O₂, F₂ and Cl₂, each have a shift that is fitted to measured formation enthalpies.", "The states at the Fermi level are averaged over about 0.1 eV.", "A label such as Cl1 counts that element's sites, in the structure's order.", "The formation energy is relative to bcc Rb, V's fitted energy and Cl₂'s fitted energy.", "Our list of phases has no other structure of this formula, so none was compared.", "r²SCAN+U+rVV10 can choose the wrong magnetic order, or give one to a crystal that really has none.", "A U can give moments to a compound with one d electron that really has none, as it does the metal SrVO₃, and VO₂, whose ions really pair.", "With a U, an order of the d orbitals can distort a crystal far more than it really does."], "caution": "Some of these results are doubtful; see the notes after them.", "structure": {"cell": {"a": 12.004, "c": 8.014}, "sites": [["Rb", "2d", "1/3", "2/3", 0.2186], ["V", "6g", 0.094, 0.3732, 0.7427], ["Cl", "6g", 0.0121, 0.5239, 0.2411], ["Cl", "6g", 0.0119, 0.8299, 0.3054], ["Cl", "6g", 0.1939, 0.4038, 0.9803], ["Cl", "6g", 0.2277, 0.7678, 0.541]], "relaxed_in": "r²SCAN+U+rVV10 (U = 1 eV on V)", "before_relaxation": {"source": "a calculated one from the Alexandria database", "space_group": "P6_3/m", "cell": {"a": 12.791, "c": 8.631}, "sites": [["Rb", "2c", "1/3", "2/3", 0.25], ["V", "6h", 0.3836, 0.0984, 0.25], ["Cl", "6h", 0.0082, 0.1978, 0.25], ["Cl", "6h", 0.017, 0.4811, 0.25], ["Cl", "12i", 0.2127, 0.7688, 0.5445]]}}, "values": {"formation_energy_eV_per_atom": -1.359, "energy_above_hull_meV_per_atom": 93, "band_gap_eV": 0.0, "states_at_fermi_level_per_eV_per_atom": 0.68, "unenhanced_sommerfeld_coefficient_mJ_per_K2_per_mol_of_atoms": 1.59, "density_g_per_cm3": 2.2, "volume_Å3_per_atom": 31.25, "magnetic_order": "ferromagnetic", "kind_of_order_is_decided_in_this_method": true, "net_moment_μB_per_formula_unit": 4.0, "dimensions_of_bonding": 3, "is_polar": false, "nearest_neighbours_Å": {"V–Cl": 2.15, "Rb–Cl": 3.34}, "neighbours": {"Rb": "9 Cl (3 at 3.34, 3 at 3.35 and 3 at 3.36 Å)", "V": "4 Cl (1 at 2.15, 1 at 2.17 and 2 at 2.18 Å) [VCl₄ tetrahedron, angles 106 to 118°]", "Cl1": "1 V at 2.18 Å and 1 Rb at 3.35 Å", "Cl2": "1 V at 2.15 Å", "Cl3": "1 V at 2.18 Å and 1 Rb at 3.34 Å", "Cl4": "1 V at 2.17 Å and 1 Rb at 3.36 Å"}, "lowest_mixture_of_other_formulas": [{"formula": "VCl4", "space_group": "P2/m", "share_of_atoms": 0.469, "formation_energy_eV_per_atom": -1.225, "structure_is_by_analogy": true}, {"formula": "Rb2VCl6", "space_group": "Fm-3m", "share_of_atoms": 0.281, "formation_energy_eV_per_atom": -1.79, "structure_is_from": "the Materials Project"}, {"formula": "VCl3", "space_group": "P-1", "share_of_atoms": 0.25, "formation_energy_eV_per_atom": -1.498, "structure_is_from": "the Materials Project"}], "energy_above_that_mixture_meV_per_atom": 93}, "notes_on_the_results": {"notes": ["The crystal's relaxation moved far from the starting structure.", "The crystal's relaxation began in space group P6_3/m with 32 atoms in the primitive cell, and didn't keep that symmetry.", "Occupations of the d shells' natural orbitals, out of 1 for each spin, with U = 1 eV on V: V, majority 0.99, 0.56, 0.33, 0.29, 0.27 and minority 0.26, 0.24, 0.23, 0.15, 0.12.", "The electrons with a U may settle in several states, and this is the lowest that a search found in this cell. The orbitals with a U have less symmetry than the starting structure, and the atoms were free to follow.", "Its Fermi level lies about 0.1 eV above a gap of about 0.3 eV, with 2 electrons between them for every 32 atoms, and about 0.1 eV below a gap of about 1.4 eV, with 4 holes between them for every 32 atoms.", "The crystal comes out as a metal with its U, which suits insulators: a U favours moments, and an order of charges or orbitals that would open a gap can be missed."]}, "run_times": {"relaxation_and_ground_state": ["The learned potential PET-OMat, first guess at the structure, which DFT may not use (32 atoms): 8 s on 4 vCPUs (Intel Xeon).", "r²SCAN+U+rVV10 single point, 21 runs (spin-polarised): from 31 s (32 atoms, 12 k-points) to 67 min (32 atoms, 36 k-points, light settings) on 16 vCPUs, summing to 3.3 h.", "r²SCAN+U+rVV10 single point, 3 runs (64 atoms, spin-polarised): from 3.7 min (32 k-points, light settings) to 67 min (48 k-points) on 32 vCPUs, summing to 76 min.", "r²SCAN+U+rVV10 search for the lowest filling of the orbitals, 3 runs (32 atoms, spin-polarised, light settings): from 88 s (4 k-points) to 14 min (2×2×2 k-mesh) on 16 vCPUs (Intel Xeon), summing to 21 min.", "r²SCAN+U+rVV10 single point, 10 runs (32 atoms): from 13 s (24 k-points, light settings) to 86 s (12 k-points, spin-polarised) on 16 vCPUs, summing to 6.2 min.", "r²SCAN+U+rVV10 relaxation, 5 runs (32 atoms, spin-polarised): from 90 s (45 k-points, 2 steps) to 7.4 min (45 k-points, 20 steps) on 16 vCPUs, summing to 17 min.", "r²SCAN+U+rVV10 single point, with its SCF unconverged (64 atoms, 48 k-points, spin-polarised): 32 min on 32 vCPUs (AMD EPYC).", "r²SCAN+U+rVV10 single point with band energies, 2 runs (32 atoms, 96 k-points, spin-polarised): 7.8 min (bands at 154 k-points) and 8.9 min (bands at 52 k-points) on 16 vCPUs (Intel Xeon).", "Together these used 126 vCPU-hours."]}}